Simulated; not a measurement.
{"formula": "TaNiIrPt", "space_group": "I-4m2", "property": "Bader charges", "method": {"name": "r²SCAN, with Bader's analysis of the density", "program": "our DFT code", "known_error": "In our tests on over 100 crystals, our DFT code's and VASP's mean charges of an element differed by 0.01 e in the median, and by about 0.3 e at most, in perchlorates, where our DFT code's match a calculation with all the electrons."}, "notes": ["A Bader charge is not an oxidation state: in a salt it's usually smaller, and in an alloy it also counts how the atoms share the space.", "Our own script averages the atoms' charges, and gives any maximum of the density on a bond between two like atoms of a non-metal or metalloid to those atoms.", "Electrons between the atoms, as in an electride, count as an atom's unless the density has a maximum there.", "The values leave out spin–orbit coupling."], "values": {"mean_charges_e": {"Ta": 1.71, "Ni": 0.01, "Ir": -0.83, "Pt": -0.89}, "mean_basin_volumes_Å3": {"Ta": 11.7, "Ni": 10.9, "Ir": 17.4, "Pt": 17.3}}, "structure": {"cell": {"a": 3.888, "c": 7.579}, "sites": [["Ta", "2a", 0, 0, 0], ["Ni", "2b", 0, 0, 0.5], ["Ir", "2c", 0, 0.5, 0.25], ["Pt", "2d", 0, 0.5, 0.75]], "relaxed_in": "r²SCAN", "starting_structure": "a calculated one from the Alexandria database"}, "ground_state": {"method": "r²SCAN", "program": "our DFT code", "energy_above_hull_meV_per_atom": 57, "magnetic_order": "none"}, "run_times": {"this_property": ["Our DFT code, r²SCAN single point with Bader charges (4 atoms, 3,456 k-points): 31 s on 4 vCPUs (AMD EPYC)."]}}